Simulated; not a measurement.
{"formula": "Sc2TiRu3", "space_group": "P4/mmm", "property": "Bader charges", "method": {"name": "r²SCAN, with Bader's analysis of the density", "program": "our DFT code", "known_error": "In our tests on over 100 crystals, our DFT code's and VASP's mean charges of an element differed by 0.01 e in the median, and by about 0.3 e at most, in perchlorates, where our DFT code's match a calculation with all the electrons."}, "notes": ["Sites are numbered by element in the order of the structure's list, and are given only where an element's atoms differ by 0.05 e or more.", "A Bader charge is not an oxidation state: in a salt it's usually smaller, and in an alloy it also counts how the atoms share the space.", "Our own script averages the atoms' charges, and gives any maximum of the density on a bond between two like atoms of a non-metal or metalloid to those atoms.", "Electrons between the atoms, as in an electride, count as an atom's unless the density has a maximum there."], "structure": {"cell": {"a": 3.136, "c": 9.522}, "sites": [["Sc", "2g", 0, 0, 0.3314], ["Ti", "1a", 0, 0, 0], ["Ru", "1d", 0.5, 0.5, 0.5], ["Ru", "2h", 0.5, 0.5, 0.1547]], "relaxed_in": "r²SCAN", "starting_structure": "a calculated one from the Alexandria database"}, "values": {"mean_charges_e": {"Sc": 1.48, "Ti": 1.43, "Ru": -1.46}, "charges_of_unlike_sites_e": {"Ru1": -1.53, "Ru2": -1.43}, "mean_basin_volumes_Å3": {"Sc": 9.9, "Ti": 9.4, "Ru": 21.5}}, "ground_state": {"method": "r²SCAN", "program": "our DFT code", "energy_above_hull_meV_per_atom": 4, "magnetic_order": "none"}, "run_times": {"this_property": ["Our DFT code, r²SCAN single point with Bader charges (6 atoms, 968 k-points): 15 s on 4 vCPUs (AMD EPYC)."]}}